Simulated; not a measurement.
{"formula": "C28H28CuN14", "space_group": "P-1", "property": "band gap", "method": {"name": "HSE06, without phonons or spin–orbit coupling", "program": "dft", "known_error": "In our tests on 44 magnetic insulators of 3d metals, HSE06 missed the measured gap, mostly an edge of absorption, by 0.7 eV on average, and was usually too wide."}, "notes": ["The least direct gap is taken within one spin.", "Excitations within a partly filled d shell can absorb light far below this gap.", "Coordinates of k are in the reciprocal axes of the conventional cell.", "The remaining notes are on the crystal's structure and ground state.", "r²SCAN makes azides too stable beside N₂. So an azide can seem stable though the real one would release energy by giving off N₂.", "r²SCAN+rVV10 can choose the wrong magnetic order, or give one to a crystal that really has none."], "caution": "The crystal's structure or ground state is in some doubt; see the notes after the results.", "structure": {"cell": {"a": 8.204, "b": 9.253, "c": 9.377, "alpha": 74.41, "beta": 89.72, "gamma": 74.95}, "sites": [["Cu", "1a", 0, 0, 0], ["C", "2i", 0.1152, 0.0582, 0.2814], ["C", "2i", 0.1308, 0.357, 0.4383], ["C", "2i", 0.1783, 0.8132, 0.2922], ["C", "2i", 0.1988, 0.9789, 0.417], ["C", "2i", 0.2125, 0.3904, 0.3082], ["C", "2i", 0.224, 0.3007, 0.5744], ["C", "2i", 0.2728, 0.7633, 0.9104], ["C", "2i", 0.3315, 0.6952, 0.5431], ["C", "2i", 0.3517, 0.9722, 0.897], ["C", "2i", 0.3871, 0.3699, 0.3123], ["C", "2i", 0.3982, 0.281, 0.5795], ["C", "2i", 0.4686, 0.4031, 0.1675], ["C", "2i", 0.4811, 0.3164, 0.4497], ["C", "2i", 0.4825, 0.8718, 0.8531], ["N", "2i", 0.0468, 0.2634, 0.936], ["N", "2i", 0.1044, 0.9533, 0.205], ["N", "2i", 0.1245, 0.357, 0.9065], ["N", "2i", 0.2003, 0.4516, 0.8741], ["N", "2i", 0.2225, 0.9031, 0.9325], ["N", "2i", 0.2368, 0.8238, 0.4222], ["N", "2i", 0.4301, 0.7404, 0.8618], ["H", "2i", 0.0052, 0.6253, 0.568], ["H", "2i", 0.064, 0.1815, 0.2328], ["H", "2i", 0.1407, 0.4322, 0.2015], ["H", "2i", 0.1616, 0.2723, 0.6765], ["H", "2i", 0.1885, 0.7046, 0.2659], ["H", "2i", 0.2007, 0.6783, 0.927], ["H", "2i", 0.2339, 0.0174, 0.5083], ["H", "2i", 0.2755, 0.7081, 0.646], ["H", "2i", 0.3111, 0.5883, 0.5269], ["H", "2i", 0.3416, 0.0875, 0.9068], ["H", "2i", 0.3695, 0.4585, 0.0777], ["H", "2i", 0.3945, 0.1188, 0.1823], ["H", "2i", 0.447, 0.5222, 0.8363], ["H", "2i", 0.47, 0.2389, 0.6863]], "relaxed_in": "r²SCAN+rVV10", "starting_structure": "a measured one from the Crystallography Open Database"}, "values": {"band_gap_eV": 3.4, "gap_type": "indirect, but nearly direct", "valence_top_at": "zone-boundary point k = (0.5, 0, −0.5)", "conduction_bottom_at": "zone-boundary point k = (0.5, 0.5, 0)", "least_direct_gap_eV": 3.41, "least_direct_gap_at": "zone-boundary point k = (0.5, 0, 0)", "sizes_of_the_largest_moments_within_atomic_spheres_μB": {"Cu": 0.74}}, "ground_state": {"method": "r²SCAN+rVV10", "program": "dft", "energy_above_hull_meV_per_atom": 245, "band_gap_eV": 1.58, "magnetic_order": "ferromagnetic", "kind_of_order_is_decided_in_this_method": false}, "notes_on_the_results": {"notes": ["Both edges belong to the minority spin.", "The remaining notes are on the crystal's structure and ground state.", "The crystal's relaxation began in space group P1 with 71 atoms in the primitive cell, and ended within 0.03 Å of the higher symmetry of space group P-1.", "The magnetic order is undecided, since the lowest states are too close to rank with confidence. The spins lie 8.2 Å or more apart and hardly couple, so they would be paramagnetic at all but the lowest temperatures."]}, "run_times": {"this_property": ["HSE06 single point with band energies (71 atoms, 12 k-points, bands at 7 k-points, spin-polarised): 2.3 min on 32 vCPUs (AMD EPYC)."]}}